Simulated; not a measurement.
{"material": "amorphous Si₈₈Al₁₂ oxynitride with 66% N", "nominal_atomic_percent": {"Al": 4.88, "N": 39.16, "O": 20.17, "Si": 35.79}, "how_its_cells_were_made": "The learned potential PET-MAD-S 1.6 cooled 6 melts of about 100 atoms (starting temperature 3700 to 4200 K) at 82 to 91 K/ps, with its pressure corrected to DFT's, to 45% of their starting temperature, and then to 300 K in a few ps. VASP, in r²SCAN+rVV10 without spin, then relaxed each glass's atoms and volume at 0 K. Springs kept the hot anions from pairing. So fast a quench leaves more disorder than a real glass has, and the composition may really crystallise or unmix.", "cell": "Number 6 of 6. One cell's values scatter about the glass's.", "atoms_in_the_cell": {"Al": 4, "N": 38, "O": 19, "Si": 35}, "structure": {"method": "A learned potential's quench, last relaxed in r²SCAN+rVV10 by our DFT code.", "cubic_cell_side_angstrom": 10.25, "positions_angstrom": {"Al": [[2.74, 2.2, 5.45], [3.75, 5.05, 10.07], [1.62, 10.11, 3.46], [0.44, 3.07, 3.8]], "N": [[5.67, 5.21, 7.44], [2.85, 0.36, 0.15], [9.54, 0.57, 7.06], [7.73, 0.42, 1.74], [2.85, 5.28, 1.4], [8.26, 4.73, 6.68], [2.74, 5.96, 5.58], [5.47, 8.8, 1.26], [4.2, 0.99, 5.44], [5.05, 6.41, 10.08], [5.06, 2.18, 8.07], [5.42, 9.53, 3.98], [0.96, 9.48, 9.3], [3.99, 3.5, 6.08], [1.52, 8.56, 4.59], [9.79, 4.55, 3.17], [2.94, 4.53, 8.32], [3.26, 0.61, 2.81], [0.65, 5.16, 7.58], [5.33, 1.65, 0.84], [10.11, 8.11, 6.92], [5.96, 10.13, 6.74], [5.75, 1.98, 3.44], [9.74, 3.28, 8.41], [8.67, 9.03, 5.09], [4.77, 8.61, 8.68], [2.26, 7.4, 7.98], [2.26, 3.54, 3.97], [6.86, 4.35, 4.79], [6.62, 0.13, 9.44], [7.94, 5.74, 9.19], [7.22, 3.42, 2.2], [3.94, 8.31, 6.01], [0.61, 9.84, 1.9], [9.75, 2.07, 2.6], [4.51, 4.48, 3.43], [2.82, 7.99, 0.73], [3.78, 7.42, 3.27]], "O": [[2.79, 10.15, 7.6], [1.17, 6.79, 2.64], [9.43, 2.7, 5.24], [9.37, 6.98, 4.15], [7.69, 8.62, 7.79], [3.07, 2.82, 1.35], [6.82, 7.51, 3.2], [7.01, 2.16, 6.16], [10.14, 7.12, 9.5], [6.96, 6.98, 5.68], [7.92, 8.31, 0.22], [1.79, 2.15, 8.87], [5.22, 4.1, 9.55], [9.59, 1.2, 0.04], [9.31, 3.77, 0.58], [1.15, 1.16, 4.75], [9.02, 6.47, 1.52], [1.33, 2.6, 6.56], [7.39, 2.61, 9.53]], "Si": [[9.96, 6.13, 2.77], [5.54, 1.54, 6.57], [1.2, 3.49, 8.08], [8.93, 3.53, 2.13], [3.42, 8.61, 7.62], [3.48, 4.55, 4.87], [3.66, 1.31, 1.26], [0.7, 8.04, 8.42], [4.53, 3.85, 7.72], [9.21, 4.89, 8.04], [6.79, 5.44, 6.16], [2.94, 7.55, 4.83], [6.04, 3.7, 3.48], [4.51, 8.0, 0.04], [0.08, 1.54, 6.07], [10.24, 8.19, 5.21], [7.96, 3.38, 5.7], [6.27, 9.34, 8.19], [9.54, 0.72, 1.62], [4.64, 0.8, 3.76], [8.83, 9.33, 6.83], [5.33, 8.23, 2.89], [2.18, 5.83, 7.3], [6.0, 1.75, 9.48], [3.13, 3.99, 2.46], [1.72, 9.37, 0.61], [6.96, 9.55, 0.66], [9.0, 2.6, 9.74], [4.92, 9.57, 5.58], [7.79, 7.7, 4.48], [8.7, 6.91, 10.24], [6.63, 1.78, 1.98], [2.03, 0.56, 8.92], [2.67, 6.85, 1.99], [6.16, 5.49, 9.12]]}}, "density": {"method": "The volume that VASP's r²SCAN+rVV10 gave after the learned potential's quench.", "known_error": "It was 4% from the measured density (root mean square) in 45 oxide glasses and dense films.", "g_per_cm3": 2.97}, "thermal_conductivity": {"method": "Calculated by the harmonic theory of Allen and Feldman, in r²SCAN+rVV10 without spin, by our plane-wave PAW DFT code. That relaxed the cell's atoms again at its volume, to 0.003 eV/Å, and found its force constants by perturbation theory, at 500 eV and Γ. They were interpolated to 4×4×4 wavevectors, with the long-ranged forces of the Born charges. A mode's diffusivity sums its couplings to the others by the heat flux, and we gave that sum's delta function a Gaussian's standard deviation of 1.8 meV, which is four spacings of the lower half of the modes. The modes have Bose–Einstein statistics, and the structure is frozen at every temperature. Anharmonicity, the long free paths of sound waves, any electrons' heat and a film's interfaces are left out.", "known_error": "It usually reads low, and it failed its check on films. For about 55 bulk oxide glasses at room temperature, it gave a median 0.8 of the measured value, and 0.65 to 1.1 for eight in ten. About a quarter of those were measured as diffusivities, which we multiplied by our own heat capacities. For 19 oxide and nitride films the median was 0.8 too, but that range was 0.5 to 1.6, and it predicted the changes between one laboratory's films no better than assuming none. In–Zn and In–Ga–Zn oxides read 0.45 to 0.75, and no oxide of Hf or Zr could be checked. Other temperatures are nearly unchecked, and the cold values can be much lower still, as Si₃N₄'s was at 100 K.", "cautions": ["Some of these results are doubtful; see the notes after them."], "at_300_k_w_per_m_k": 1.32, "along_x_y_and_z_at_300_k_w_per_m_k": [1.29, 1.28, 1.37], "by_temperature_w_per_m_k": {"100 K": 0.487, "150 K": 0.781, "200 K": 1.01, "250 K": 1.18, "300 K": 1.32, "400 K": 1.5, "500 K": 1.61, "600 K": 1.68}, "notes_on_the_results": {"cautions": ["In this cell, halving or doubling the Gaussian changes the value at 100 K by 17%."]}}, "dielectric_response": {"method": "Perturbation theory in r²SCAN+rVV10 by our DFT code, on a shifted 2×2×2 mesh, with the ions' part from the harmonic modes at Γ. One soft mode can dominate that part in a cell.", "known_error": "These weren't themselves checked against measurements. In 356 oxide cells both constants were a median 2% above those of a method in VASP, whose static constant erred by about 25% against measured oxides. That one was 1.6 to 1.8 times too high for five of nine films with much La or Zr, and only 0.4 to 0.6 of the four highest measured constants, those of Nb₂O₅, SrTa₂O₆, LaLuO₃ and a bismuth borate.", "electronic_dielectric_constant": 3.56, "static_dielectric_constant": 7.31, "mean_born_charges_e": {"Al": 2.82, "N": -2.31, "O": -2.0, "Si": 3.27}}, "run_times": ["r²SCAN+rVV10 relaxation, perturbation theory with a field and Allen–Feldman sums in our DFT code (96 atoms): 388 s on 16 vCPUs (AMD EPYC)."]}